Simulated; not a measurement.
{"formula": "Rb3Ce3PuS8", "space_group": "R-3m", "property": "plasma frequency and Fermi velocity", "method": {"name": "r²SCAN+rVV10", "program": "The DFT code and BoltzTraP2 26.3.1", "known_error": "In our tests on 28 metals, its plasma frequencies missed the measured ones by 13% in the median and were mostly too high, most of all in the magnets Fe and FeSn, at 1.7 and 2.6 times the measured."}, "notes": ["BoltzTraP2 interpolated the bands from 336 irreducible k-points. The sums over the Fermi surface are at 300 K, without spin–orbit coupling, averaged over magnetic domains. The plasma frequency is Drude's, unscreened. All electrons are taken to have one mean free path λ, which isn't calculated. Correlations that make electrons heavier are left out.", "In reality an actinide's 5f bands are much changed by spin–orbit coupling and by correlation, which are left out, so these figures are only a rough guide wherever those bands reach the Fermi level.", "These are the figures of the magnetic order that is given, and can change much with that order.", "Where Ce's 4f states lie at the Fermi level, their correlation can make the real velocity and plasma frequency far lower.", "The remaining notes are on the crystal's structure and ground state.", "r²SCAN leaves the 4f electron of trivalent Ce at the Fermi level, which can make an insulator a metal. A partly filled 4f shell has several states in r²SCAN, and a calculation can end in one that is up to 0.1 eV per atom above the lowest.", "A partly filled 5f shell has several states in r²SCAN, and a calculation can end in one that is up to 0.1 eV per atom above the lowest, with another gap and another ranking of the magnetic orders.", "r²SCAN+rVV10 can give a metal moments that are too large, or that the real one lacks, and can choose the wrong order."], "caution": "Some of these results are doubtful; see the notes after them.", "values": {"plasma_frequency_eV": 0.2, "rms_fermi_velocity_1e5_m_per_s": 0.18, "resistivity_times_mean_free_path_1e-16_ohm_m2": 255, "lowest_plasma_frequency_eV": 0.02, "highest_plasma_frequency_eV": 0.24, "resistivity_times_mean_free_path_along_best_axis_1e-16_ohm_m2": 171, "resistivity_times_mean_free_path_along_worst_axis_1e-16_ohm_m2": null, "spin_polarisation_of_current_percent": 100}, "structure": {"cell": {"a": 8.329, "c": 22.984}, "sites": [["Rb", "9d", 0.5, 0, 0.5], ["Ce", "9e", 0.5, 0, 0], ["Pu", "3a", 0, 0, 0], ["S", "6c", 0, 0, 0.2676], ["S", "18h", 0.1638, 0.8362, 0.0632]], "relaxed_in": "r²SCAN+rVV10", "starting_structure": "a calculated one from the Alexandria database"}, "ground_state": {"method": "r²SCAN+rVV10", "program": "dft", "energy_above_hull_meV_per_atom": 13, "magnetic_order": "ferromagnetic", "kind_of_order_is_decided_in_this_method": false}, "notes_on_the_results": {"notes": ["The plasma frequency is 0.24 eV in the ab plane and 0.02 along c, with a root mean square of 0.20.", "The resistivity times λ is 171 × 10⁻¹⁶ Ω m² in the ab plane and 10000 along c, with a harmonic mean of 255. A product of over 999 isn't given as a value, since it is only rough, and the k-mesh's noise can make it far too low.", "The mean plasma frequency is 0.20 eV for the majority spin and 0.00 eV for the minority spin, which add in squares. In these sums the two spins have 1.44 and 0.00 states per eV and atom. With one relaxation time, the current's spin polarisation is 100%, in favour of the majority spin.", "A plasma frequency under 0.2 eV may be mostly the k-mesh's noise.", "The remaining notes are on the crystal's structure and ground state.", "The ground state's moments on plutonium are the spins alone, without the orbital moments that spin–orbit coupling brings. The real moments on plutonium, and their order, may be quite different, or they may vanish.", "The magnetic order is undecided, since the lowest states are too close to rank with confidence.", "The ground state's Fermi level lies less than 0.1 eV below a gap of about 0.5 eV, with 1 hole between them for every 15 atoms. r²SCAN puts the filled 5f levels of plutonium too high and the empty ones too low, which can close a gap, and then makes its magnetic order unreliable.", "A further run with spin–orbit coupling ended with markedly other moments than the ground state's, which may or may not be the coupling's doing."]}, "run_times": {"this_property": ["r²SCAN+rVV10 single point with band energies, 5 runs (15 atoms, 192 k-points, spin-polarised): from 12 min (bands at 320 k-points) to 22 min (bands at 48 k-points) on 16 vCPUs (Intel Xeon), summing to 83 min.", "BoltzTraP2, band interpolation and Boltzmann transport, 3 runs (15 atoms, 5 bands): from 2 s (336 irreducible k-points) to 3 s (137 irreducible k-points) on 4 vCPUs (AMD EPYC), summing to 8 s.", "Together these used 22 vCPU-hours."]}}